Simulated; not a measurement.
{"formula": "BaTe4O9", "space_group": "C2/c", "property": "point defect", "of": {"defect": "V on Te's site", "site": ["Te", "8f", 0.1129, 0.1727, 0.2813]}, "method": {"name": "r²SCAN supercell at one k-point, searched from several starting structures in PBEsol, relaxed in VASP, given its energies by single points in our DFT code, corrected for its size, and set against HSE06's band edges", "program": "VASP 6.6.1 for the supercells' structures, with our DFT code for their energies, our DFT code for the band edges and the permittivity, and pydefect 0.10.1 for the correction", "known_error": "Twenty-nine levels of Ti to Cu, nearly all in tetrahedral semiconductors, were 0.2 eV from measured ones on average, but both in gaps of over 3.5 eV were 0.8 too high; formation energies were 0.5 eV off for Schottky and Frenkel pairs, nearly all in halides, and a like calculation of neutral oxygen vacancies was 0.8 eV off. All those tests but the oxygen vacancies' had VASP's energies for the supercells, and not our DFT code's. The cells weren't relaxed again in our DFT code, which would usually change the energies only slightly. A capture's relaxation and emission peak are more sensitive to that."}, "notes": ["The remaining notes are on the crystal's structure and ground state.", "The gap in r²SCAN is typically 20 to 30% too narrow, by our tests."], "caution": "Some of these results are doubtful; see the notes after them.", "values": {"host_band_gap_eV": 4.3, "stable_charges": [1, 0, -1, -2, -3], "transition_levels": [{"charges": "+1/0", "above_valence_band_eV": 2.46, "below_conduction_band_eV": 1.84}, {"charges": "0/-1", "above_valence_band_eV": 2.69, "below_conduction_band_eV": 1.6}, {"charges": "-1/-2", "above_valence_band_eV": 2.71, "below_conduction_band_eV": 1.59}, {"charges": "-2/-3", "above_valence_band_eV": 3.8, "below_conduction_band_eV": 0.5}], "formation_energy_with_fermi_level_at_valence_band_top_eV": {"+1": -0.89, "0": 1.57, "-1": 4.27, "-2": 6.97, "-3": 10.78}, "formation_energy_with_fermi_level_in_mid_gap_eV": 1.26, "growth_for_these_energies": {"favours_the_defect": "most", "chemical_potentials_from_elements_at_0_K_eV": {"V": -5.13, "Te": 0.0}, "in_equilibrium_with": ["elemental Te", "solid TeO₂ from the Materials Project", "solid Ba₂V₂O₇ from the Materials Project"]}, "unpaired_electrons": {"+1": 0, "0": 1, "-1": 0, "-2": 1, "-3": 0}, "capture_of_a_carrier": {"charge_before": 0, "captures": "hole", "zero_phonon_line_eV": 2.46, "relaxation_energy_eV": 1.23, "mean_phonon_energy_meV": 66, "huang_rhys_factor": 18.6, "classical_barrier_to_nonradiative_capture_eV": 0.31, "emission_peak_if_radiative_eV": 1.23, "emission_width_at_300_K_eV": 0.73}}, "structure": {"cell": {"a": 19.693, "b": 4.55, "c": 23.294, "beta": 113.13}, "sites": [["Ba", "8f", 0.2089, 0.2174, 0.1596], ["Te", "8f", 0.0398, 0.323, 0.6528], ["Te", "8f", 0.0831, 0.348, 0.5086], ["Te", "8f", 0.1129, 0.1727, 0.2813], ["Te", "8f", 0.197, 0.0159, 0.4498], ["O", "8f", 0.0064, 0.4975, 0.0566], ["O", "8f", 0.0602, 0.2833, 0.1822], ["O", "8f", 0.0906, 0.2145, 0.746], ["O", "8f", 0.1128, 0.2611, 0.4349], ["O", "8f", 0.1261, 0.2633, 0.6412], ["O", "8f", 0.1361, 0.311, 0.0321], ["O", "8f", 0.1672, 0.0651, 0.8607], ["O", "8f", 0.203, 0.2355, 0.2763], ["O", "8f", 0.2383, 0.1782, 0.551]], "relaxed_in": "r²SCAN", "starting_structure": "a measured one from the Crystallography Open Database"}, "ground_state": {"method": "r²SCAN", "program": "our DFT code", "energy_above_hull_meV_per_atom": 0, "magnetic_order": "none"}, "notes_on_the_results": {"notes": ["Charges from +1 to −3 were calculated, in a supercell of 112 atoms whose images lie 9.1 Å apart. There, at one mean-value k-point, away from Γ, VASP relaxed 24 defect structures with PBEsol, and then, with r²SCAN, the best at each charge that the defect held. A relaxation stops, often at its first step in the second functional, once it is predicted to gain under 4 meV more in the first or 8 meV in the second, and that gain is counted. One that runs out of steps may have up to 50 meV left. The size correction (after Kumagai and Oba) uses a static permittivity of 10 to 32 by axis. Of three sites it is on the one that is lowest at a charge of +1, by 0.15 and 0.29 eV in PBEsol. Its other charges were started only there, and on another site its levels may differ. Of the four sites that Te has, only three were calculated.", "Aligned by the mean electrostatic potential, HSE06's valence-band top lies 0.51 eV below r²SCAN's, and its conduction-band bottom 0.27 eV above r²SCAN's, whose gap is 3.52 eV with the supercell's settings. These values leave out spin–orbit coupling, which narrows the ground state's gap by 0.07 eV. Unless it is said below, a deep level stays put while those edges move, so its depth changes by that edge's shift.", "The formation energies and levels are from single points in our DFT code with r²SCAN, at the same k-point, on the structures that VASP relaxed: the perfect cell's and the defect's at charges of +1, 0, −1, −2 and −3. The elements' energies are our DFT code's too, as the chemical potentials are. The structures, the spins, the orbitals that decide which states count and the relaxation that follows a capture are VASP's. So are r²SCAN's own gap and band edges above, and the energy by which the perfect crystal traps a carrier, which therefore compares only roughly with the energies here.", "At a charge of +1, it has 4 O at 1.67 to 1.82 Å, where Te had 4 O at 1.85 to 2.19 Å, and lies 0.6 Å off the site, and one O atom has moved 1.2 Å off its site. At a charge of 0, with one unpaired electron and 88% of the atoms' spin on one V, it has 4 O at 1.68 to 1.93 Å, where Te had 4 O at 1.85 to 2.19 Å, and lies 0.5 Å off the site, and one O atom has moved 1.1 Å off its site. At a charge of −1, it has 5 O at 1.68 to 2.01 Å, where Te had 4 O at 1.85 to 2.19 Å, and lies 0.5 Å off the site, and one O atom has moved 1.5 Å towards the defect's site. At a charge of −2, with one unpaired electron and 85% of the atoms' spin on one V, it has 5 O at 1.70 to 1.97 Å, where Te had 4 O at 1.85 to 2.19 Å, and lies 0.6 Å off the site, and one O atom has moved 1.6 Å towards the defect's site. At a charge of −3, it has 5 O at 1.69 to 2.06 Å, where Te had 4 O at 1.85 to 2.19 Å, and lies 0.5 Å off the site, and 2 O atoms have moved 1.6 Å off their sites.", "At a charge of 0 the defect can capture a hole from the valence-band top, which frees 2.46 eV. The atoms then move, by 4.3 amu^½ Å in mass-weighted distance, and give 1.23 eV to phonons, so the emission peaks at 1.23 eV. Of that relaxation, 0.21 eV is the correction for the cell's size, mostly for the ions' polarisation beyond it. The motion and its forces are only those within the cell. By the forces that set off that motion, the phonons' mean energy is 66 meV, and so the Huang–Rhys factor is 19. That makes the band 0.67 eV wide at half its height in the cold, and 0.73 eV at 300 K. The two states' parabolas cross 0.31 eV up, which is the classical barrier to capture without light. Any error in HSE06's gap passes into these energies. Stiff modes rule the phonons' mean energy, so the Huang–Rhys factor is a lower bound. This isn't the light of a transition within V's own d or f shells, which wasn't calculated. The hole is taken from its band's edge, though by this method it first traps itself in this crystal, by 0.46 eV, which would lower the zero-phonon line by as much. In our tests in GaN, this method's emission peaks were 0.15 to 0.9 eV too low.", "At a charge of −3 at least one starting structure didn't settle, or rearranged the whole cell, and is left out. Where V has a partly filled d or f shell, its levels are less sure, since r²SCAN misplaces such a shell.", "O₂ is taken as no richer than at 1000 K and 1 bar, and all else is at 0 K. With the Fermi level less than 0.89 eV above the valence-band top, or less than 0.81 eV below the conduction-band bottom, its energy is below zero, so it would form until it had pushed the Fermi level back.", "By this method, the last electron at a charge of −3 is bound hardly more deeply, if at all, than one that traps itself in the perfect crystal, which gains 1.04 eV with its self-interaction avoided. So it may belong or pass to the host, and that charge may not be stable. The charges 0 and −1 are stable by 0.12 eV at most, which is within this method's error, so they may not all be stable. Only the nearest neighbours are listed, so longer bonds may be left out. HSE06 often makes so wide a gap too narrow, by a few tenths of an eV or, in the widest, by over 2 eV, so levels may lie further from one edge or both than is given, and one just inside the true gap may be missed. The edges' error also passes into the formation energies of charged states, and of those with a shallow or localised carrier."]}, "run_times": {"this_property": ["Our DFT code, HSE06 single point with band energies (56 atoms, 12 k-points, bands at 3 k-points): 13 min on 32 vCPUs (AMD EPYC).", "Our DFT code, r²SCAN single point with band energies (56 atoms, 40 k-points, bands at 4 k-points): 27 s on 16 vCPUs (AMD EPYC).", "Our DFT code, r²SCAN DFPT Γ-point phonons, permittivity and Born charges with their ground state (56 atoms, 12 k-points, further k-points of its own for the field's response): 5.2 min on 16 vCPUs (AMD EPYC).", "pydefect, finite-size charge corrections, 27 runs: 2 to 4 s each on 4 vCPUs, summing to 69 s.", "Our DFT code, r²SCAN single point, 6 runs (112 atoms, 1 k-point): from 72 s (charged cell) to 7.1 min (spin-polarised, charged cell) on 4 vCPUs (Intel Xeon), summing to 22 min.", "Its runs, timed or not, include those on the perfect crystal, and any on an element, but not those behind its hull of competing phases."]}}